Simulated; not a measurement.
{"formula": "C24H18BrCo2KO8", "space_group": "P-1", "property": "relaxed structure and formation energy", "method": {"name": "r²SCAN+rVV10", "program": "dft", "known_error": "On molecular and organic crystals with hydrogen in our tests, none with a Hubbard U, it put 14 formation energies 0.1 eV per atom below their measured enthalpies, and made volumes 5% too small, on average. Its competing phases and elements may have used one too. Put on one zero, their energies agreed within 0.13 meV per atom in nine of ten, but about one magnetic run in fifty ended in another state."}, "notes": ["The hull is built from a list of measured and predicted phases of these elements, in the same method. Most of those were relaxed by a learned potential and then loosely by DFT, which in a few left the potential's cell as it was.", "In our tests the cohesive energies of 22 transition metals missed by 0.4 eV per atom on average, and a compound carries its elements' errors in proportion.", "The formation energy leaves out zero-point energy, which matters with so much hydrogen.", "An organic compound can lie far above the hull and still keep, since its bonds change only over high barriers.", "The groups are judged by their atoms' distances, and leave out bonds to metals.", "A label such as H1 counts that element's sites, in the structure's order.", "Our list of phases has no other structure of this formula, so none was compared.", "The gap in r²SCAN+rVV10 is typically 20 to 30% too narrow, by our tests."], "values": {"formation_energy_eV_per_atom": -0.348, "energy_above_hull_meV_per_atom": 212, "cohesive_energy_eV_per_atom": 5.2, "band_gap_eV": 2.14, "gap_is_direct": true, "least_direct_gap_eV": 2.14, "density_g_per_cm3": 2.05, "volume_Å3_per_atom": 10.08, "magnetic_order": "none", "covalent_groups_of_non_metals_per_formula_unit": {"C6H4O2": 2, "C6H5O2": 2}, "dimensions_of_bonding": 1, "is_polar": false, "nearest_neighbours_Å": {"H–C": 1.08, "H–O": 1.12, "C–O": 1.23, "C–C": 1.42, "Co–C": 2.01, "H–Br": 2.63, "K–O": 2.75}, "neighbours": {"K": "8 O at 2.75 to 3.11 Å [distorted KO₈ cube]", "Co": "10 C (3 at 2.01, 4 at 2.02 and 3 at 2.03 Å)", "H1, H2, H3, H4, H5, H6, H7 and H9": "1 C at 1.08 Å", "H8": "2 O at 1.12 and 1.32 Å (179° apart)", "C1, C2, C3, C4, C5, C6, C9 and C10": "1 H at 1.08 Å, 2 C at 1.42 to 1.43 Å (C–C–C 107 to 108°) and 1 Co at 2.01 to 2.03 Å", "C7 and C8": "3 C at 1.43 to 1.50 Å and 1 Co at 2.01 to 2.03 Å", "C11 and C12": "2 O at 1.23 to 1.30 Å (125 to 126° apart) and 1 C at 1.48 to 1.50 Å", "O1 and O3": "1 C at 1.23 to 1.24 Å and 1 K at 2.75 to 2.86 Å", "O2": "1 H at 1.12 Å, 1 C at 1.30 Å and 1 K at 3.11 Å", "O4": "1 C at 1.28 Å, 1 H at 1.32 Å and 1 K at 3.01 Å", "Br": "2 H at 2.63 Å (180° apart)"}, "lowest_mixture_of_other_formulas": [{"formula": "H2O", "space_group": "R-3", "share_of_atoms": 0.444, "formation_energy_eV_per_atom": -1.067, "structure_is_from": "the Materials Project"}, {"formula": "C", "share_of_atoms": 0.435}, {"formula": "CH4", "space_group": "I-43m", "share_of_atoms": 0.046, "formation_energy_eV_per_atom": -0.258, "structure_is_from": "the Materials Project"}, {"formula": "KBr", "space_group": "Fm-3m", "share_of_atoms": 0.037, "formation_energy_eV_per_atom": -1.979, "structure_is_from": "the Materials Project"}, {"formula": "Co", "share_of_atoms": 0.037}], "energy_above_that_mixture_meV_per_atom": 212}, "structure": {"cell": {"a": 5.896, "b": 7.876, "c": 12.57, "alpha": 77.85, "beta": 80.49, "gamma": 73.7}, "sites": [["K", "1a", 0, 0, 0], ["Co", "2i", 0.177, 0.2967, 0.2863], ["H", "2i", 0.0326, 0.9753, 0.7245], ["H", "2i", 0.0965, 0.6016, 0.8876], ["H", "2i", 0.1503, 0.6171, 0.3513], ["H", "2i", 0.1779, 0.7831, 0.5562], ["H", "2i", 0.2101, 0.2654, 0.5056], ["H", "2i", 0.2377, 0.4306, 0.7109], ["H", "2i", 0.409, 0.8884, 0.6221], ["H", "2i", 0.4561, 0.1884, 0.9264], ["H", "2i", 0.4716, 0.5219, 0.7822], ["C", "2i", 0.0029, 0.1594, 0.4109], ["C", "2i", 0.0142, 0.4442, 0.1549], ["C", "2i", 0.0608, 0.4642, 0.7539], ["C", "2i", 0.0795, 0.0623, 0.322], ["C", "2i", 0.1436, 0.562, 0.2804], ["C", "2i", 0.2075, 0.187, 0.4449], ["C", "2i", 0.2671, 0.4145, 0.1328], ["C", "2i", 0.3331, 0.0298, 0.301], ["C", "2i", 0.3458, 0.4869, 0.2109], ["C", "2i", 0.4105, 0.1075, 0.3769], ["C", "2i", 0.4293, 0.3159, 0.05], ["C", "2i", 0.508, 0.0552, 0.7896], ["O", "2i", 0.2922, 0.0655, 0.7985], ["O", "2i", 0.3232, 0.2566, 0.9884], ["O", "2i", 0.3547, 0.7036, 0.9564], ["O", "2i", 0.3866, 0.8897, 0.1482], ["Br", "1h", 0.5, 0.5, 0.5]], "relaxed_in": "r²SCAN+rVV10", "before_relaxation": {"source": "a measured one from the Crystallography Open Database", "space_group": "P-1", "cell": {"a": 5.985, "b": 8.096, "c": 12.614, "alpha": 78.28, "beta": 80.15, "gamma": 73.62}, "sites": [["K", "1a", 0, 0, 0], ["Co", "2i", 0.18, 0.2958, 0.2853], ["H", "2i", 0.0058, 0.9765, 0.7125], ["H", "2i", 0.0792, 0.6043, 0.8859], ["H", "2i", 0.1459, 0.6164, 0.3336], ["H", "2i", 0.1551, 0.7963, 0.5568], ["H", "2i", 0.201, 0.2634, 0.5027], ["H", "2i", 0.217, 0.4352, 0.7246], ["H", "2i", 0.4294, 0.8799, 0.6164], ["H", "2i", 0.4782, 0.1628, 0.9011], ["H", "2i", 0.4919, 0.5207, 0.7918], ["C", "2i", 0.0089, 0.1638, 0.4124], ["C", "2i", 0.0212, 0.4343, 0.1525], ["C", "2i", 0.0549, 0.4722, 0.7586], ["C", "2i", 0.0914, 0.0641, 0.3265], ["C", "2i", 0.1455, 0.5562, 0.2736], ["C", "2i", 0.2055, 0.1969, 0.4452], ["C", "2i", 0.2687, 0.4048, 0.1297], ["C", "2i", 0.339, 0.0356, 0.3062], ["C", "2i", 0.3455, 0.4801, 0.2046], ["C", "2i", 0.4095, 0.1176, 0.3795], ["C", "2i", 0.4292, 0.3055, 0.0458], ["C", "2i", 0.4993, 0.0529, 0.7817], ["O", "2i", 0.2883, 0.0641, 0.7902], ["O", "2i", 0.3238, 0.2501, 0.9851], ["O", "2i", 0.3599, 0.7144, 0.9596], ["O", "2i", 0.3985, 0.8887, 0.1582], ["Br", "1h", 0.5, 0.5, 0.5]]}}, "measured": ["Measured at an unlisted temperature: a = 5.985 Å, b = 8.096 Å, c = 12.614 Å, α = 78.28°, β = 80.15° and γ = 73.62° (Braga et al., Chemical Communications, 2002; COD 7111253). The relaxed volume is 4.5% smaller. In the measured cell, the relaxed fractional coordinates put every atom but H within 0.16 Å of its measured place, and every H within 0.40 Å. A measured place of H is often rough, above all where it was found with X-rays, which hardly see H and put it too near the atom that it is bonded to."], "notes_on_the_results": {"notes": ["DFT reaches this structure both by itself and after a learned potential has taken the relaxation's first steps. No distortion of lower symmetry was looked for, except any that an order of spins or orbitals brings, so the crystal may be unstable against one.", "The strongest bonds, judged by their lengths, form chains and single Br atoms, and the shortest contact between those is H–Br at 2.63 Å. Between atoms other than H it is C–O at 2.92 Å.", "The formation energy is relative to bcc K, ferromagnetic fcc Co (lower in r²SCAN+rVV10 than its usual form), H₂ molecules, graphite, O₂ molecules and solid Br₂.", "No moments survive from a start with parallel spins.", "The band gap is direct, at the zone-boundary point k = (0.5, 0, 0). Here k is in the reciprocal axes of the conventional cell."]}, "run_times": {"relaxation_and_ground_state": ["The learned potential PET-OMat, first guess at the structure, which DFT may not use (54 atoms): 32 s on 4 vCPUs (AMD EPYC).", "r²SCAN+rVV10 single point, 4 runs (54 atoms, 18 k-points, spin-polarised): 18 to 22 s each on 16 vCPUs (AMD EPYC), summing to 80 s.", "r²SCAN+rVV10 relaxation, 5 runs (54 atoms): from 13 s (18 k-points, 2 steps) to 51 s (18 k-points, 17 steps) on 16 vCPUs (AMD EPYC), summing to 2.3 min.", "r²SCAN+rVV10 single point with band energies, 2 runs (54 atoms, 18 k-points): 15 s (bands at 24 k-points) and 31 s (bands at 109 k-points) on 16 vCPUs (AMD EPYC).", "Together these used 73 vCPU-minutes."]}}